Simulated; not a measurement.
{"defect": "a dangling bond on Ga, backed by three N", "passivant": "O", "place": "0.6 Å into the GaN from interface 1, the Ga face, (0001), of GaN under Si₃N₄", "stack": "Si₃N₄ on the polar faces of GaN", "series": ["one dangling bond's passivants (at H160, a dangling bond on Ga, backed by three N) in a stack of Si₃N₄ on the polar faces of GaN, by the passivant", "O on the dangling bonds in a stack of Si₃N₄ on the polar faces of GaN", "O, at the dangling bond that H160 leaves in a stack of Si₃N₄ on the polar faces of Al₀.₂₅Ga₀.₇₅N, and in stacks of the same bonding, by the channel's share of Al"], "model": "The clean cell has 292 atoms and is 11.5 × 11.5 Å in the plane. It repeats 12 Å of GaN and 11 Å of amorphous Si₃N₄, with no vacuum. In the plane the GaN has r²SCAN's lattice constant (a = 3.184 Å). The film is one small network of about 3.0 g/cm³, which stands in for the glass. 10% of its atoms are H, which its band edges and permittivity leave out. Interface 1 has 13 Ga–N bonds to the film. Interface 2 has seven N–Si bonds to the film, with three threefold N atoms left unbonded to it. Both faces' bonding was chosen by counting electrons, to fill every bond and to offset the crystal's polarisation. In r²SCAN the highest filled level, which lies mostly on N in the film, is 0.4 eV over the channel's valence edge. The cell has one twofold N atom, five fourfold N atoms and one fivefold Si atom. The cell is one of 48 networks that were annealed by switching bonds under a model of springs, with 21 H atoms on chosen sorts of site. The learned potential PET-MAD relaxed the lowest, and r²SCAN chose among eight for a low energy, a clean gap, a small field in the channel and a usual density. The cell was aged until 47 anneals and pushes with PET-MAD proposed nothing that r²SCAN put 0.01 eV lower. r²SCAN then relaxed its atoms and its period. A real interface has many local structures, and this is only one.", "method": "Plane-wave PAW DFT in our DFT code, with waves that fade out about a cutoff of 510 eV and end at 561, the one k-point (¼, ¼, ¼) and 0.01 eV of Gaussian smearing. The meta-GGA r²SCAN and the screened hybrid HSE06 each relaxed all the atoms, at a fixed lattice. The learned potential PET-MAD, which knows no charge, relaxed 12 starts of the bare defect and 44 with the passivant, and proposed their forms. Rough neutral single points, and then the relaxed states' orbitals, suggested which charges could be stable with the Fermi level between about 0.0 and 4.8 eV on HSE06's scale below. No charge past ±4 was tried, nor past ±2 in a cell that differs from the clean one only by an O atom or an added H. r²SCAN relaxed the likeliest forms, and any that were built by rule, with the charge +1, 0 or −1 when bare and +1, 0 or −1 with the passivant. In each charge that the passivated one held, it also relaxed any new form among the lowest two that another learned potential found from those forms and 32 or more distortions. For the passivated defect that search had two rounds, whose starts and forms are counted together, repeats included. The second had more and other distortions, and handed up to twice as many forms to r²SCAN. HSE06 relaxed the lowest of them, and further starts. Each charge's lowest state was then solved again with a free spin and a search for lower electronic states. A charge counts only if it stays at the defect, and its periodic images are removed by this study's own solution of Komsa and Pasquarello's model for layered dielectrics. The single points are only of the charges that HSE06 holds. So small a cell can't show a shallow level. A layer's band edges are calculated apart, in the same functional on a k-mesh, and lined up by the potential at its inner atoms. They are the bulk material's, and lack a thin layer's confinement, though a monolayer's are those of the lone sheet. A crystal's have r²SCAN's shift from spin–orbit coupling, which nothing else has, and a glass's lie in the tails of its bands. No energy has vibrations or temperature.", "known_errors": "Against 10 measured activation energies of H₂'s reaction with dangling bonds and of the H's loss, with zero-point terms, HSE06 was 0.35 eV off on average (16% of their size). That missed our marks, but beat predicting no change between like cases. The others' mean misses were: HISS 0.36 eV (17%), r²SCAN 0.39 eV (18%). At the Si and Ge of a channel, its barriers counted from H₂ in the gas were on average 0.33 eV too low (21%), and its energies to free an H atom 0.48 eV too high (18%). Some of the measured barriers count from H₂ dissolved in the oxide, which could move that first error by 0.1 eV (6%) either way. Those are all in Si, SiGe, SiC or SiO₂, and no other material's, passivant's or step's energy was checked. r²SCAN's anharmonic X–H stretches were on average 2.6% from 12 measured ones, some of them on free surfaces. That failed our check, as it did no better between like cases than predicting no change. Against 10 measured levels of dangling bonds at Si and SiC under SiO₂, HSE06 was 0.58 eV off on average (28% of the gap). That failed our check, as it did no better between like cases than predicting no change. On Si its +1/0 levels were on average 0.31 eV too low (28%), and its 0/−1 levels 0.13 eV too high (12%). On SiC those of a C adatom over a second-layer C, which may not be the measured centre, were 2.01 eV too high (62%). On the hollow site, which was tried afterwards, its +1/0 level was 0.43 eV too low (13%), and its 0/−1 level 0.92 eV too high (28%). Against 46 measured levels of main-group defects in bulk crystals, placed in the middle of such stacks' channels, HSE06 gave a value for 43, and was 0.13 eV off on average (7% of the gap). That missed our marks, but beat predicting no change between like cases. Against 24 measured levels of transition metals placed likewise, HSE06 was 0.18 eV off on average (13% of the gap). That passed our check. Against 9 measured levels in insulators, which are less surely assigned, HSE06 gave a value for 7, and was 0.54 eV off on average (8% of the insulator's calculated gap), mostly too low. That missed our marks, but beat predicting no change between like cases. Against 36 measured valence offsets at insulators, HSE06 was 0.73 eV off on average (36% of their size), mostly too low. That missed our marks, but beat predicting no change between like cases. HSE06's isotropic hyperfine couplings were a median of 22% from 9 measured ones. That missed our marks, but beat predicting no change between like cases. This stack's HSE06 barrier for holes from amorphous Si₃N₄ into GaN, at its (0001) face, is 0.10 eV (23%) over the median of 4 laboratories' measurements, which span 1.6 eV. This stack's HSE06 barrier for holes from GaN into amorphous Si₃N₄, at its (000-1) face, is 0.51 eV (11% of the latter layer's calculated gap) under the median of 2 laboratories' measurements. At the nitride's K centre (a dangling bond on Si with three N behind it), HSE06 had the neutral's spin on that Si, as measured, at 6 of 6 sites, and the measured negative U at 2 of 6 sites (with no value at 1). The mean of its two levels was 1.22 eV too low (27% of the gap). This is no independent check. A 4×4 k-mesh moved r²SCAN's formation energies of seven defects by up to 0.03 eV (about 1%) in a stack on Si that is 12 Å wide, and a Si vacancy's by 0.18 eV (about 5%) in one of 11 Å. The search for forms had one round unless the method says two, and it can miss a lower one, above all in a glass. After one round, a harder search put some charge over 0.1 eV lower in r²SCAN in 18 of 70 random defects, by 0.55 eV on average (19% of those formation energies) and up to 1.3. After two, a third round did so in 8 of 50 others, by 0.47 eV on average (23% of those formation energies) and up to 1.0. A state with fewer than two unpaired electrons had our DFT code's light search for lower electronic states, and its standard one lowered none of 180 such states. In 139 defects, VASP's r²SCAN levels on the same structures differed by 0.02 eV on average (0.8% of the first layer's HSE06 gap). In 73 cases drawn at random, a wider search from another seed found a passivated form over 0.1 eV lower in r²SCAN for 21, by up to 3.44 eV (74% of its binding energy). In 69 cases, VASP's r²SCAN binding energy on the same structures differed by 0.03 eV on average (0.5%).", "notes": ["The stack was built round an H atom at this site, so a larger passivant may have less room than one that was there as the insulator grew.", "In each charge the search preferred forms in which the passivant stays as a cap on that atom. One with other bonds can be lower.", "In HSE06 the passivant isn't only a cap, as it also bonds to other atoms: in charge −1, Si201. Such a charge's energies aren't those of one bond.", "Where a charge has rebonded, that goes into its binding and reaction energies too.", "In HSE06 the valence band of amorphous Si₃N₄ reaches into the gap of GaN, to 0.53 eV, so a level or a Fermi level under that lies in that band.", "Bare: In HSE06's charge −1 every held start rebonded, so that the defect left the site at which it was made, or spread into the glass. A level to a charge that stayed includes that rearrangement, which needn't be undone when the carrier returns.", "With the passivant: Other charges were tried only in r²SCAN, which gave none that HSE06 took up. This cell can't show a shallow level.", "With the passivant: The defect may have further levels in its own layer's wider gap, since a charge whose orbital lies in the bands of GaN can't be kept on it here."], "conventions": "Edges, levels and orbitals count from each functional's own valence edge of GaN, where that layer comes nearest to the bare defect. A built-in field makes that edge vary with depth, which moves any energy that changes the charge. A binding energy is what it takes to remove the passivant, and a reaction energy is negative where passivation gives energy off. An energy at an edge or at mid-gap has the Fermi level there in GaN, and each defect in its lowest held charge. Atoms keep their numbers in the clean stack, added ones follow those, and z runs across the layers. Each near atom is at its periodic image nearest the defect, so a bond may cross the cell's edge. An IAO charge is an atom's charge in our DFT code's intrinsic atomic orbitals.", "band_edges_eV": {"HSE06": {"GaN": {"valence": 0.0, "conduction": 3.21}, "amorphous Si₃N₄": {"valence": 0.53, "conduction": 4.98}}, "HISS": {"GaN": {"valence": 0.0, "conduction": 4.06}, "amorphous Si₃N₄": {"valence": 0.43, "conduction": 5.71}}, "TASK": {"GaN": {"valence": 0.0, "conduction": 3.11}, "amorphous Si₃N₄": {"valence": 0.61, "conduction": 5.12}}, "r²SCAN": {"GaN": {"valence": 0.0, "conduction": 2.36}, "amorphous Si₃N₄": {"valence": 0.59, "conduction": 4.15}}, "G₀W₀ from HSE06, in the bulk crystal, on HSE06's scale, with no like correction to the defect's levels": {"known_error": "G₀W₀'s edges aren't shown to be better than the hybrids'. It has no vertex terms or vibrations, its gap of Si is 1.41 eV, or 26% over the 1.12 measured at room temperature, and a start from r²SCAN made seven crystals' gaps 6 to 15% narrower.", "GaN": {"valence": -0.8, "conduction": 3.11}}}, "binding_energy_eV": {"against a free O atom": {"with both in charge −1": {"HSE06": 7.06, "HISS": 7.28, "r²SCAN": 7.33}, "at the valence edge": {"HSE06": 2.19, "HISS": 1.48, "r²SCAN": 3.73}, "at mid-gap": {"HSE06": 5.4, "HISS": 5.53, "r²SCAN": 6.1}, "at the conduction edge": {"HSE06": 7.06, "HISS": 7.28, "r²SCAN": 7.33}}}, "reaction_energy_at_mid-gap_eV": {"exchanging atoms with O₂ molecules": {"HSE06": -2.68, "HISS": -3.0, "r²SCAN": -3.27}, "from H₂O, giving off H₂": {"HSE06": -0.07, "HISS": -0.24, "r²SCAN": -0.78}}, "effect on the gap of GaN": {"bare, it has a deep level in the gap, with a charge that has rebonded; with the passivant, it has the charge −1 across the gap, as a fixed charge or an ionised acceptor": ["HSE06", "HISS", "r²SCAN"]}, "lowest_held_charges_as_the_Fermi_level_rises_through_that_gap": {"bare": {"HSE06": ["+1", "−1"], "HISS": ["+1", "−1"], "TASK": ["+1", "−1"], "r²SCAN": ["+1", "−1"]}, "passivated": {"HSE06": ["−1"], "HISS": ["−1"], "r²SCAN": ["−1"]}}, "charge_transition_levels_eV": {"bare": {"+1/0, which are never the lowest together in HSE06": {"HSE06": 2.65, "HISS": 3.12, "TASK": 2.13, "r²SCAN": 1.97}, "+1/−1": {"HSE06": 2.44, "HISS": 2.9, "TASK": 1.99, "r²SCAN": 1.8}, "0/−1, which are never the lowest together in HSE06": {"HSE06": 2.22, "HISS": 2.69, "TASK": 1.85, "r²SCAN": 1.63}}, "passivated": "No deep level was found."}, "agreement_of_the_functionals": {"spread_of_the_binding_energy_at_mid-gap": "0.70 eV, or 13% of HSE06's binding energy", "all_give_the_reaction_with_the_elements_one_sign": true, "all_give_one_effect_on_the_gap": true}, "bare_at_mid-gap_in_HSE06": [{"charge": "+1", "net_spin_moment_mu_B": 0, "atoms": [{"atom": "Ga137", "bonds_angstrom": {"N121": 1.865, "N132": 1.881, "N124": 1.884}, "bond_angles_degrees": [116.4, 119.1, 120.2], "iao_charge": 0.93, "iao_charge_in_the_clean_stack": 0.71}], "largest_move_of_a_host_atom_angstrom": {"within 5 Å": 0.46, "beyond": 0.09}, "included_correction_for_periodic_images_eV": 0.11}], "passivated_in_HSE06": [{"charge": "−1", "net_spin_moment_mu_B": 0, "atoms": [{"atom": "O293", "bonds_angstrom": {"Si201": 1.601, "Ga137": 1.813}, "bond_angles_degrees": [124.3], "iao_charge": -0.87}, {"atom": "Ga137", "bonds_angstrom": {"O293": 1.813, "N121": 1.922, "N124": 1.953, "N132": 1.958}, "bond_angles_degrees": [102.3, 108.8, 108.8, 110.7, 113.0, 113.1], "iao_charge": 0.92, "iao_charge_in_the_clean_stack": 0.71}, {"atom": "Si201", "bonds_angstrom": {"O293": 1.601, "N272": 1.729, "N241": 1.828, "N157": 2.016}, "bond_angles_degrees": [99.4, 102.5, 104.6, 108.3, 108.5, 131.8], "iao_charge": 1.5, "iao_charge_in_the_clean_stack": 1.39}, {"atom": "N278", "bonds_angstrom": {"Si231": 1.655, "Si215": 1.688}, "bond_angles_degrees": [91.1], "iao_charge": -1.22, "iao_charge_in_the_clean_stack": -1.15}], "new_bonds_angstrom": {"Ga137–O293": 1.81, "Si201–O293": 1.6}, "broken_bonds_angstrom": {"Si201–N278": 2.71}, "largest_move_of_a_host_atom_angstrom": {"within 5 Å": 0.7, "beyond": 0.18}, "included_correction_for_periodic_images_eV": 0.11, "near_atoms_angstrom": {"Ga137": [-0.07, -0.07, -0.9], "O293": [0.07, 0.07, 0.9], "Si201": [1.45, 0.15, 1.7], "N124": [0.38, 1.74, -1.49], "N121": [-1.84, -0.61, -1.42], "N132": [1.21, -1.41, -1.53], "N272": [2.57, -0.93, 0.96], "N157": [1.98, 2.04, 1.23], "Ga140": [2.15, 2.18, -0.81], "Ga139": [2.96, -0.86, -0.87], "Ga142": [-2.17, -2.39, -0.61], "N241": [1.03, -0.63, 3.3], "N291": [-2.04, -0.22, 2.93], "N281": [-0.17, 1.7, 3.24], "Si203": [-0.55, 0.14, 3.69], "Ga109": [0.38, 1.74, -3.43], "Ga106": [-1.83, -0.59, -3.37], "Ga117": [1.25, -1.36, -3.46], "N92": [-0.08, -0.06, -4.06], "Si215": [3.83, -1.09, 2.09], "N278": [3.9, 0.42, 2.83], "Si231": [5.38, 0.72, 2.14]}}], "charges_tried_and_not_held_with_the_passivant": {"r²SCAN": {"+1": "a hole lay in the stack's own filled states, wholly or in part", "0": "a hole lay in the stack's own filled states, wholly or in part"}}, "run_times": ["r²SCAN relaxation in our DFT code, 6 runs (291 to 292 atoms): 60 to 238 s each on 16 vCPUs (AMD EPYC).", "search of the defect's forms with the learned potential PET-MAD, 3 runs (291 to 292 atoms): 215 to 316 s each on 16 vCPUs (AMD EPYC, Intel Xeon).", "r²SCAN single point with a search for lower states in our DFT code, 4 runs (291 to 292 atoms): 124 to 374 s each on 16 vCPUs (AMD EPYC, Intel Xeon).", "r²SCAN rough single points on the proposed forms in our DFT code, 3 runs (291 to 292 atoms): 87 to 240 s each on 16 vCPUs (AMD EPYC, Intel Xeon, Intel Xeon 6975P-C).", "HSE06 relaxation in our DFT code (292 atoms): 520 s on 16 vCPUs (AMD EPYC).", "HSE06 single point with a search for lower states in our DFT code (292 atoms): 599 s on 32 vCPUs (AMD EPYC).", "HSE06 relaxation in our DFT code, 3 runs (291 atoms): 26 to 31 s each on one H200.", "HSE06 single point with a search for lower states in our DFT code, 3 runs (291 atoms): 40 to 67 s each on one H200.", "HISS single point with a search for lower states in our DFT code, 3 runs (291 atoms): 64 to 103 s each on one H200.", "HISS single point with a search for lower states in our DFT code (292 atoms): 620 s on 32 vCPUs (AMD EPYC).", "TASK single point with a search for lower states in our DFT code, 4 runs (291 to 292 atoms): 135 to 560 s each on 16 vCPUs (AMD EPYC, Intel Xeon).", "r²SCAN relaxation in our DFT code, 6 runs (292 atoms): 12 to 23 s each on one H100.", "relaxations with a learned potential, and not DFT, 2 runs (292 atoms): 5 to 11 s each on one shared H100.", "r²SCAN single point with a search for lower states in our DFT code (292 atoms): 12 s on one H100.", "HSE06 relaxation in our DFT code (292 atoms): 19 s on one H100.", "HSE06 single point with a search for lower states in our DFT code (292 atoms): 47 s on one H100.", "HISS single point with a search for lower states in our DFT code (292 atoms): 54 s on one H100."]}